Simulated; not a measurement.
{"material": "amorphous ZrO₂", "defect": "Yb in place of Zr", "method": "These results are calculated by density functional theory, in the hybrid HSE06 unless a key names another functional. The film is modelled by 6 periodic cells, with no surface, which were chosen from 12 for a low energy and a wide gap. First the learned potential PET-MAD-S 1.6 quenched them from the melt at about 70 K/ps, with springs to keep hot anions from pairing. r²SCAN then aged each by keeping whichever of over 100 local disturbances lowered it, and r²SCAN+rVV10 relaxed it to zero stress. Plain r²SCAN then relaxed its atoms once more. Each site is a random Zr atom of a cell. The film only relaxes about the defect, and isn't melted or annealed with it, so an impurity that was there during growth may be bonded otherwise. Our plane-wave PAW DFT code relaxed each charge at fixed volume and spin, first in r²SCAN (500 eV) from distorted starts and from the neighbouring charges' structures, and then in HSE06 (450 eV) from the best of those, at Γ. Spin–orbit coupling and zero-point motion are left out. Charged cells have Kumagai and Oba's correction, and vertical levels that of Gake et al., both in our own code, with the film's dielectric constants from perturbation theory in r²SCAN, at Γ in one to three of its cells.", "known_error": "In our tests, mostly on vacancies, H and main-group guests in oxides and nitrides, a site's thermodynamic level in HSE06 moved by 0.05 eV in VASP at the same structures (root mean square), by 0.2 in a cell four times as large, and by 0.2 with 60% more starts, which moved a mean of six sites by 0.1. Most hardly moved, and a few by 1 eV or more. Those starts moved HSE06's vertical levels by 0.4 eV, and formation energies in both HSE06 and r²SCAN by 0.2, apart from two sites in Si₃N₄. Where we compared them, HSE06's gaps of such cells lay from about 1.5 eV under measured ones (SiO₂ and AlN) to about 1 over (Nb₂O₅), so whether a level near an edge is in a real film's gap isn't settled.", "check_against_measurements": "In HSE06, eleven vertical levels in amorphous oxides were 0.9 eV from measured absorption, photoemission and detrapping energies (root mean square), which misses our bar of 0.6, though an absorption also has the attraction that these leave out. The error in a change was 1.2 eV, against 2.1 for predicting none. HSE06's thermodynamic levels in two silicate glasses failed against redox potentials in melts: under 80% of pairs were in order, and changes were worse than predicting none. A melt compensates each charge and these cells don't, and the errors follow the defect's charge, by about 1 eV for each unit.", "warnings": ["Where a relaxed state has an unpaired hole on the film's anions, its spin was only tried parallel to the 4f shell's."], "definitions": "A level is the Fermi level at which two relaxed charges are equal in energy, whatever barrier lies between them. A vertical level keeps the atoms of its first charge, and has no attraction between electron and hole. Each method's edges are its own highest filled and lowest empty levels of the same cell with nothing added. They can be tail states, and they and the film's own traps can lie on the miscoordinated atoms that a fast quench leaves. U is the level at which a charge gains an electron less that at which it loses one. It is given only at sites where every carrier is on or beside the defect, and the spin on the Yb changes in both steps with no bond between anions made or broken, so its mean needn't be the difference of the mean levels. A carrier counts as spread if under about half of it lies in a sphere of 15 atoms' volume. So small a cell can't hold a shallow, hydrogen-like state. A state with no unpaired electron is spin-restricted. Each method has its own state of each charge, which is the lowest that it found, except that one with a spread carrier has to be 0.7 eV lower to count, and one with a carrier trapped elsewhere 0.5 eV. Charges that weren't tried can be lower, as the film itself can trap further carriers. A bond is any contact within 0.45 Å of the covalent radii's sum that no third atom bridges at over 80°. Formation energies have the Fermi level at the method's own valence edge, and exchange atoms with fcc Yb and ω-Zr. They leave out what the glass itself gained, where undoing the defect shows a gain. If the Yb held all the change, its formal valence would be the charge plus 4. An atom's spin or share is that in its Voronoi cell.", "charges_tried": ["0", "−1", "−2"], "site": "6 of 6", "place_angstrom": [5.44, 4.09, 9.67], "bonds_of_the_Zr_that_was_there_in_r2scan": "O at 1.98, O at 2.03, O at 2.07, O at 2.16, O at 2.17, O at 2.27 Å", "the_host_cells_atoms_by_number_of_bonds_in_r2scan": {"O": {"2": 3, "3": 46, "4": 23}, "Zr": {"5": 1, "6": 15, "7": 19, "8": 1}}, "structure_before_relaxing_made_from_the_r2scan_host": {"lattice_angstrom": [[10.994, 0.081, 0.074], [0.081, 10.905, 0.126], [0.074, 0.126, 11.398]], "positions_angstrom": {"O1": [4.86, 6.27, 2.72], "O2": [1.33, 9.78, 9.16], "O3": [1.56, 4.63, 2.19], "O4": [8.63, 9.08, 5.44], "O5": [1.15, 8.59, 0.86], "O6": [3.17, 3.55, 7.18], "O7": [1.29, 1.63, 1.76], "O8": [3.25, 0.79, 4.55], "O9": [8.78, 1.88, 11.35], "O10": [1.94, 6.89, 8.3], "O11": [4.23, 0.2, 7.14], "O12": [4.74, 4.0, 4.58], "O13": [1.36, 8.25, 5.72], "O14": [10.68, 7.02, 3.38], "O15": [9.12, 9.49, 0.29], "O16": [6.85, 5.17, 5.95], "O17": [9.93, 2.84, 2.06], "O18": [4.96, 5.86, 8.53], "O19": [7.55, 9.6, 9.31], "O20": [2.74, 5.62, 5.71], "O21": [7.05, 10.8, 6.62], "O22": [7.15, 7.21, 10.56], "O23": [6.08, 8.7, 4.34], "O24": [2.41, 1.27, 8.63], "O25": [8.53, 10.79, 3.04], "O26": [8.61, 3.41, 7.22], "O27": [5.68, 0.13, 3.44], "O28": [7.58, 5.42, 1.07], "O29": [0.25, 1.06, 4.26], "O30": [7.29, 3.99, 10.38], "O31": [9.87, 10.48, 9.27], "O32": [3.7, 9.11, 5.3], "O33": [3.99, 8.4, 8.26], "O34": [10.1, 6.32, 1.08], "O35": [4.88, 6.81, 5.82], "O36": [9.74, 4.17, 11.08], "O37": [2.22, 6.03, 0.09], "O38": [5.79, 3.35, 7.77], "O39": [5.4, 1.76, 5.48], "O40": [8.26, 4.4, 3.23], "O41": [3.13, 10.69, 11.05], "O42": [10.56, 3.95, 4.82], "O43": [4.65, 7.76, 10.76], "O44": [3.84, 3.52, 2.21], "O45": [0.65, 4.57, 8.17], "O46": [1.56, 3.14, 10.99], "O47": [7.77, 1.54, 8.84], "O48": [0.28, 0.12, 0.01], "O49": [0.97, 2.34, 6.91], "O50": [8.19, 2.13, 5.07], "O51": [9.76, 0.25, 6.69], "O52": [10.43, 7.45, 10.1], "O53": [6.68, 10.76, 0.66], "O54": [9.17, 5.47, 8.89], "O55": [4.88, 5.27, 11.4], "O56": [10.93, 6.08, 6.26], "O57": [7.51, 7.74, 2.2], "O58": [3.2, 4.48, 9.71], "O59": [2.13, 3.36, 4.54], "O60": [9.99, 8.19, 7.39], "O61": [2.49, 6.91, 3.2], "O62": [8.65, 6.5, 4.8], "O63": [4.62, 2.54, 10.69], "O64": [10.85, 9.64, 4.29], "O65": [10.77, 2.22, 9.39], "O66": [2.59, 9.57, 2.97], "O67": [6.43, 2.47, 2.07], "O68": [5.2, 10.3, 9.78], "O69": [3.85, 0.82, 1.68], "O70": [1.78, 10.8, 6.7], "O71": [5.13, 8.7, 1.71], "O72": [6.96, 8.06, 7.41], "Zr73": [1.81, 3.17, 8.94], "Zr74": [4.86, 4.76, 6.45], "Zr75": [8.81, 6.31, 2.68], "Zr76": [0.59, 2.77, 3.28], "Zr77": [10.78, 2.15, 0.3], "Zr78": [8.27, 11.0, 10.63], "Zr79": [2.06, 10.68, 1.35], "Zr80": [8.59, 9.63, 7.56], "Zr81": [4.85, 0.69, 11.36], "Zr82": [5.99, 8.37, 9.26], "Zr83": [1.09, 4.3, 6.12], "Zr84": [8.92, 3.3, 9.26], "Zr85": [1.01, 6.73, 1.73], "Zr86": [5.31, 10.55, 5.5], "Zr87": [2.97, 1.64, 6.38], "Zr88": [1.74, 10.13, 4.79], "Zr89": [10.83, 6.56, 8.28], "Zr90": [9.38, 0.24, 4.6], "Zr91": [4.16, 8.17, 3.35], "Zr92": [8.58, 4.17, 5.24], "Zr93": [4.9, 2.08, 3.3], "Zr94": [6.91, 7.29, 5.61], "Zr95": [7.09, 1.93, 6.89], "Zr96": [8.93, 6.11, 10.81], "Zr97": [6.99, 9.75, 2.47], "Zr98": [0.28, 0.51, 7.99], "Zr99": [10.95, 9.33, 10.79], "Zr100": [10.35, 7.87, 5.25], "Zr101": [8.01, 3.36, 1.32], "Zr102": [3.33, 10.3, 8.94], "Zr103": [2.94, 4.11, 0.49], "Zr104": [3.01, 7.53, 6.56], "Zr105": [3.26, 4.99, 3.58], "Zr106": [3.37, 6.56, 9.74], "Zr107": [5.81, 6.78, 0.9], "Yb108": [5.44, 4.09, 9.67]}}, "gap_in_hse06_ev": 5.24, "gap_in_r2scan_ev": 4.07, "levels": [{"charges": "0/−1", "above_valence_edge_in_hse06_ev": 0.65, "below_conduction_edge_in_hse06_ev": 4.59, "above_valence_edge_in_r2scan_ev": 0.33, "notes_on_hse06": ["Here the spin changes on the atoms beside the Yb, and hardly on the Yb itself."]}, {"charges": "−1/−2", "above_valence_edge_in_hse06_ev": 4.68, "below_conduction_edge_in_hse06_ev": 0.56, "above_valence_edge_in_r2scan_ev": 3.22}], "vertical_levels": [{"from_charge": "0", "to_charge": "−1", "above_valence_edge_in_hse06_ev": 2.2, "below_conduction_edge_in_hse06_ev": 3.04}, {"from_charge": "−1", "to_charge": "−2", "above_valence_edge_in_hse06_ev": 5.68, "below_conduction_edge_in_hse06_ev": -0.44, "notes_on_hse06": ["Here it lies within the conduction band."]}, {"from_charge": "−2", "to_charge": "−1", "above_valence_edge_in_hse06_ev": 3.56, "below_conduction_edge_in_hse06_ev": 1.68}], "states_in_hse06": [{"charge": "0", "unpaired_electrons": 2, "carriers": "on or beside the defect", "lowest_of_the_charges_tried_at_fermi_levels": "below 0.65 eV", "formation_energy_in_r2scan_ev": 3.23, "bonds_of_the_added_Yb": "O at 2.11, O at 2.14, O at 2.22, O at 2.24, O at 2.30, O at 2.31 Å", "atoms_with_most_spin": [{"atom": "Yb108", "spin": 0.98}, {"atom": "O38", "spin": 0.53, "from_the_added_atom_angstrom": 2.2, "bonds": "Zr at 2.14, Zr at 2.14, Yb at 2.24 Å"}, {"atom": "O6", "spin": 0.4, "from_the_added_atom_angstrom": 3.1, "bonds": "Zr at 2.11, Zr at 2.17, Zr at 2.39 Å"}], "other_minima": [{"uncorrected_energy_over_this_in_hse06_ev": -0.34, "unpaired_electrons": 2, "carriers": "some trapped elsewhere in the film"}], "unpaired_electrons_tried_in_either_method": [2], "starts": {"HSE06": 3, "r²SCAN": 9}, "failed_starts_in_either_method": {"It passed its time limit.": 1}, "largest_force_ev_per_angstrom": 0.035, "relaxed_positions_of_atoms_that_moved_over_0.15_angstrom": {"O6": [3.56, 3.4, 7.33], "O18": [4.82, 5.93, 8.38], "O20": [2.77, 5.55, 5.85], "O35": [4.86, 6.85, 5.66], "O38": [5.79, 3.33, 7.62], "O45": [0.81, 4.64, 8.13], "O49": [1.13, 2.46, 6.92], "O63": [4.49, 2.54, 10.8]}}, {"charge": "−1", "unpaired_electrons": 1, "carriers": "on or beside the defect", "lowest_of_the_charges_tried_at_fermi_levels": "above 0.65 eV and below 4.68 eV", "formation_energy_in_r2scan_ev": 3.56, "correction_included_in_hse06_ev": 0.02, "bonds_of_the_added_Yb": "O at 2.12, O at 2.14, O at 2.19, O at 2.26, O at 2.30, O at 2.32 Å", "atoms_with_most_spin": [{"atom": "Yb108", "spin": 0.98}], "unpaired_electrons_tried_in_either_method": [1], "starts": {"HSE06": 2, "r²SCAN": 11}, "largest_force_ev_per_angstrom": 0.031, "relaxed_positions_of_atoms_that_moved_over_0.15_angstrom": {"O18": [4.83, 5.89, 8.39], "O30": [7.43, 4.02, 10.44], "O38": [5.8, 3.32, 7.62]}}, {"charge": "−2", "unpaired_electrons": 0, "carriers": "on or beside the defect", "lowest_of_the_charges_tried_at_fermi_levels": "above 4.68 eV", "formation_energy_in_r2scan_ev": 6.78, "correction_included_in_hse06_ev": 0.19, "bonds_of_the_added_Yb": "O at 2.23, O at 2.25, O at 2.27, O at 2.38, O at 2.39, O at 2.58 Å", "unpaired_electrons_tried_in_either_method": [0], "starts": {"HSE06": 1, "r²SCAN": 10}, "largest_force_ev_per_angstrom": 0.042, "relaxed_positions_of_atoms_that_moved_over_0.15_angstrom": {"O18": [4.62, 5.97, 8.15], "O30": [7.52, 4.05, 10.52], "O33": [4.02, 8.54, 8.18], "O35": [4.86, 6.82, 5.54], "O36": [9.9, 4.17, 11.07], "O38": [5.8, 3.27, 7.46], "O39": [5.56, 1.68, 5.31], "O63": [4.46, 2.54, 10.92]}}]}